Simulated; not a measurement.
{"material": "monolayer Bi₂Se₃ on WSi₂(110)", "family": "contacts to monolayer semiconductors", "design": {"channel": "Bi2Se3", "contact": "WSi2", "face": null}, "system": "monolayer Bi₂Se₃ on WSi₂(110)", "channel": "Bi₂Se₃", "contact": "WSi₂", "contact_structure": "C11b", "contact_face": "(110)", "method": "One unstrained sheet on a slab of the contact, relaxed in r²SCAN+rVV10 by our DFT code, with 0.1 eV of Gaussian smearing, from a structure that the learned potential PET-MAD had chosen and relaxed. The Fermi level and the electrostatic potential are from r²SCAN+rVV10 single points in our DFT code. The work of separation is from r²SCAN+rVV10 single points on the whole and its two parts, in our DFT code. The free sheet's HSE06 band edges, from our DFT code, with spin–orbit shifts from HSE06 runs with and without the coupling in our DFT code, are placed by the electrostatic potential at the sheet's innermost atoms. The values are the cells' weighted mean. The sheet can shift the work function even of this contact's underside, so that is taken from a single point on each bare slab, with the contact's atoms left in place, in r²SCAN+rVV10 in our DFT code. The change in the vacuum level is counted from that bare underside too, so it includes any change that the sheet makes by moving the contact's top atoms. The check against measurements used spin–orbit shifts from r²SCAN+rVV10 in VASP, and wasn't repeated with the shifts that are used here.", "check_against_measurements": {"summary": "Against published spectra of 18 monolayers on clean conductors (such as those of Bruix et al.), hole barriers were 0.20 eV off (root mean square, and 0.64 at worst), and the change from one channel to another 0.13 eV off, while three monolayer transistors' electron barriers (Xing et al. and Liu et al.) were 0.16 to 0.63 eV under the calculated ones. The change from one contact to another is much less sure: in those spectra it was 0.23 eV off, no better than predicting no change (0.20), and in devices, mostly of thicker flakes that were calculated as one sheet, it was 0.34 eV off against 0.42, a gain that rests on one laboratory's series, with only 5 of 14 large calculated changes measured at half their size or more. One more measured contact gave no result, as its relaxation didn't settle. A later comparison, with one spectrum each of MoSSe, WSSe, PtTe₂, phosphorene, arsenene and PbI₂ (such as that of Sakano et al.), was worse: their hole barriers were 0.38 eV off (0.73 for phosphorene), and a change of channel 0.41 eV, against 0.73 for predicting none. Beyond those, only the dichalcogenides of Mo and W, PtSe₂, InSe and GaSe were compared. The other properties, the metallic compounds and most of the other contacts weren't.", "properties": {"electron barrier": {"bar": "missed, with an error of 0.23 eV in a change of contact in spectra, against 0.20 for predicting no change, though it met the bar in devices and, over all the spectra, for a change of channel", "least_change_taken_as_resolved": "0.45 eV"}, "hole barrier": {"bar": "missed, with an error of 0.23 eV in a change of contact in spectra, against 0.20 for predicting no change, though it met the bar in devices and, over all the spectra, for a change of channel", "least_change_taken_as_resolved": "0.45 eV"}}, "failed": {"a barrier's change between two contacts, against spectra": "an error in a change of 0.23 eV, against a bar of 0.40 and 0.20 for predicting no change, though it beat that against devices"}}, "limits": "This is an ideal, clean and static contact to an undoped sheet, unlike a metal that is evaporated straight onto one. The free sheet's edges are moved rigidly, which leaves out the contact's screening of the gap and the mixing of their states. Barriers read from transistors can be far lower. Only pure Fe, Co and Ni have spin, and no charge density wave is looked for, though a contact's free top layer can relax into one. A thin slab's work function and the change in its vacuum level swing with its thickness, and the sheet can settle differently on each slab. Here the two slabs' changes are 0.08 eV apart (1.8% of the work function).", "caution": "Some of these results are doubtful; see the notes after them.", "definitions": "The electron barrier is the sheet's conduction edge less the Fermi level, and the hole barrier the Fermi level less its valence edge. The spacing is between the two facing planes of atoms. The work of separation parts the two without letting either relax.", "free_sheet": {"structure": "quintuple layer", "lattice_A": [4.129, 4.129], "ionisation_energy_eV": 6.283, "electron_affinity_eV": 5.511}, "values": {"electron_barrier_eV": -0.782, "hole_barrier_eV": 1.553, "work_function_of_slab_underside_eV": 4.416, "vacuum_level_change_on_adding_sheet_eV": 0.387, "rigid_work_of_separation_J_per_m2": 1.188, "spacing_between_outer_planes_A": 2.516}, "cells": [{"contact_thickness": "4 planes", "contact_strains": [0.0403, 0.0328], "area_A2": 132.91, "weight": 0.5, "values": {"electron_barrier_eV": -0.787, "hole_barrier_eV": 1.559, "work_function_of_slab_underside_eV": 4.453, "vacuum_level_change_on_adding_sheet_eV": 0.347, "rigid_work_of_separation_J_per_m2": 1.147, "spacing_between_outer_planes_A": 2.513}, "largest_force_eV_per_A": 0.037, "structure_from_learned_potential": {"cell_A": [[12.388, 0.0, 0.0], [-6.194, 10.729, 0.0], [0.0, 0.0, 30.452]], "symbols": ["Bi", "Bi", "Se", "Se", "Se", "Bi", "Bi", "Se", "Se", "Se", "Bi", "Bi", "Se", "Se", "Se", "Bi", "Bi", "Se", "Se", "Se", "Bi", "Bi", "Se", "Se", "Se", "Bi", "Bi", "Se", "Se", "Se", "Bi", "Bi", "Se", "Se", "Se", "Bi", "Bi", "Se", "Se", "Se", "Bi", "Bi", "Se", "Se", "Se", "W", "W", "W", "W", "W", "W", "W", "Si", "Si", "Si", "Si", "Si", "Si", "Si", "Si", "Si", "Si", "Si", "Si", "Si", "Si", "W", "W", "W", "W", "W", "W", "W", "Si", "Si", "Si", "Si", "Si", "Si", "Si", "Si", "Si", "Si", "Si", "Si", "Si", "Si", "W", "W", "W", "W", "W", "W", "W", "Si", "Si", "Si", "Si", "Si", "Si", "Si", "Si", "Si", "Si", "Si", "Si", "Si", "Si", "W", "W", "W", "W", "W", "W", "W", "Si", "Si", "Si", "Si", "Si", "Si", "Si", "Si", "Si", "Si", "Si", "Si", "Si", "Si"], "positions_A": [[0.896, 4.595, 21.737], [2.861, 6.048, 17.802], [0.675, 6.858, 19.758], [0.888, 4.603, 16.224], [3.029, 5.646, 23.384], [-1.163, 8.214, 21.828], [0.683, 9.371, 18.054], [-1.236, 10.927, 19.906], [-1.729, 7.836, 16.1], [0.943, 9.308, 23.452], [-3.274, 11.829, 21.883], [-1.033, 13.116, 18.034], [-3.206, 14.395, 19.728], [-2.67, 11.931, 16.153], [-1.243, 12.946, 23.451], [5.058, 4.577, 21.828], [7.069, 5.792, 17.954], [5.118, 6.897, 19.838], [5.018, 5.256, 16.125], [7.192, 5.765, 23.342], [2.908, 8.095, 21.876], [5.001, 9.417, 17.953], [2.673, 10.321, 19.915], [2.53, 8.566, 16.171], [4.954, 9.3, 23.349], [0.897, 11.754, 21.927], [3.032, 12.741, 18.051], [1.23, 14.022, 19.908], [0.897, 11.723, 16.604], [3.002, 13.014, 23.441], [9.244, 4.597, 21.867], [11.005, 5.559, 17.759], [9.196, 7.127, 19.844], [9.013, 4.006, 16.165], [11.311, 5.921, 23.382], [7.091, 8.18, 21.759], [9.199, 9.378, 17.949], [6.978, 10.528, 19.838], [7.084, 8.204, 16.592], [9.135, 9.466, 23.35], [4.995, 11.726, 21.828], [7.363, 12.89, 17.784], [5.238, 13.991, 19.729], [5.585, 11.452, 16.119], [6.929, 12.944, 23.388], [-0.033, 0.037, 13.665], [4.37, 1.518, 13.672], [0.885, 4.597, 13.678], [-2.612, 7.666, 13.663], [8.866, 3.119, 13.675], [5.29, 6.087, 13.667], [1.816, 9.155, 13.673], [7.094, 8.127, 13.79], [-0.806, 9.73, 13.696], [1.721, 2.02, 13.662], [-1.736, 5.127, 13.656], [9.691, 0.508, 13.697], [6.194, 3.502, 13.729], [2.692, 6.595, 13.684], [7.959, 5.69, 13.72], [0.062, 7.172, 13.68], [-3.607, 10.193, 13.692], [-0.928, 2.603, 13.704], [4.484, 8.689, 13.693], [7.072, 1.07, 13.792], [3.509, 4.067, 13.677], [3.982, 9.962, 11.455], [2.212, 0.766, 11.455], [-1.327, 3.832, 11.455], [7.522, 6.897, 11.455], [6.637, 2.299, 11.455], [3.097, 5.364, 11.455], [-0.442, 8.43, 11.455], [4.871, 7.397, 11.493], [-3.093, 8.93, 11.493], [-0.439, 1.266, 11.493], [8.41, 4.332, 11.493], [1.331, 10.462, 11.493], [3.986, 2.799, 11.493], [0.446, 5.864, 11.493], [5.748, 4.864, 11.493], [-2.216, 6.397, 11.493], [6.633, 9.462, 11.493], [9.288, 1.799, 11.493], [2.208, 7.93, 11.493], [4.863, 0.266, 11.493], [1.324, 3.332, 11.493], [1.77, 9.196, 9.28], [0.0, 0.0, 9.28], [8.849, 3.065, 9.28], [5.309, 6.131, 9.28], [4.424, 1.533, 9.28], [0.885, 4.598, 9.28], [-2.655, 7.663, 9.28], [2.658, 6.631, 9.225], [7.083, 8.163, 9.225], [9.738, 0.5, 9.225], [6.198, 3.565, 9.225], [-0.881, 9.696, 9.225], [1.774, 2.033, 9.225], [-1.766, 5.098, 9.225], [3.536, 4.098, 9.225], [7.96, 5.631, 9.225], [4.421, 8.696, 9.225], [7.075, 1.033, 9.225], [-0.004, 7.163, 9.225], [-3.543, 10.229, 9.225], [-0.889, 2.565, 9.225], [-0.442, 8.43, 7.121], [3.982, 9.962, 7.121], [6.637, 2.299, 7.121], [3.097, 5.364, 7.121], [2.212, 0.766, 7.121], [-1.327, 3.832, 7.121], [7.522, 6.897, 7.121], [0.446, 5.864, 7.0], [4.871, 7.397, 7.0], [1.331, 10.462, 7.0], [3.986, 2.799, 7.0], [-3.093, 8.93, 7.0], [-0.439, 1.266, 7.0], [8.41, 4.332, 7.0], [1.324, 3.332, 7.0], [5.748, 4.864, 7.0], [2.208, 7.93, 7.0], [4.863, 0.266, 7.0], [-2.216, 6.397, 7.0], [6.633, 9.462, 7.0], [9.288, 1.799, 7.0]]}, "structure_after_dft": {"cell_A": [[12.388, 0.0, 0.0], [-6.194, 10.729, 0.0], [0.0, 0.0, 30.452]], "symbols": ["Bi", "Bi", "Se", "Se", "Se", "Bi", "Bi", "Se", "Se", "Se", "Bi", "Bi", "Se", "Se", "Se", "Bi", "Bi", "Se", "Se", "Se", "Bi", "Bi", "Se", "Se", "Se", "Bi", "Bi", "Se", "Se", "Se", "Bi", "Bi", "Se", "Se", "Se", "Bi", "Bi", "Se", "Se", "Se", "Bi", "Bi", "Se", "Se", "Se", "W", "W", "W", "W", "W", "W", "W", "Si", "Si", "Si", "Si", "Si", "Si", "Si", "Si", "Si", "Si", "Si", "Si", "Si", "Si", "W", "W", "W", "W", "W", "W", "W", "Si", "Si", "Si", "Si", "Si", "Si", "Si", "Si", "Si", "Si", "Si", "Si", "Si", "Si", "W", "W", "W", "W", "W", "W", "W", "Si", "Si", "Si", "Si", "Si", "Si", "Si", "Si", "Si", "Si", "Si", "Si", "Si", "Si", "W", "W", "W", "W", "W", "W", "W", "Si", "Si", "Si", "Si", "Si", "Si", "Si", "Si", "Si", "Si", "Si", "Si", "Si", "Si"], "positions_A": [[0.849, 4.551, 21.724], [2.748, 6.032, 17.858], [0.589, 6.875, 19.739], [0.813, 4.586, 16.301], [2.944, 5.645, 23.301], [-1.24, 8.219, 21.746], [0.511, 9.259, 17.88], [-1.255, 10.768, 19.839], [-1.722, 7.785, 16.157], [0.858, 9.298, 23.363], [-3.303, 11.778, 21.791], [-1.084, 13.217, 17.714], [-3.164, 14.336, 19.709], [-2.86, 11.796, 16.099], [-1.265, 12.926, 23.359], [5.027, 4.532, 21.752], [6.984, 5.706, 17.922], [5.028, 6.927, 19.807], [4.872, 5.262, 16.135], [7.17, 5.738, 23.305], [2.852, 8.085, 21.808], [4.921, 9.379, 17.958], [2.708, 10.362, 19.86], [2.613, 8.527, 16.196], [4.889, 9.248, 23.318], [0.828, 11.712, 21.794], [3.036, 12.639, 17.926], [1.048, 14.002, 19.816], [0.851, 11.641, 16.489], [2.926, 12.967, 23.351], [9.159, 4.556, 21.793], [10.897, 5.48, 17.763], [9.102, 7.064, 19.802], [8.842, 4.066, 16.204], [11.233, 5.825, 23.284], [7.042, 8.147, 21.75], [9.14, 9.36, 17.964], [6.972, 10.507, 19.836], [7.02, 8.185, 16.522], [9.072, 9.441, 23.312], [4.923, 11.668, 21.777], [7.317, 12.879, 17.832], [5.161, 13.888, 19.679], [5.491, 11.506, 16.174], [6.936, 12.912, 23.313], [-0.054, 0.051, 13.696], [4.369, 1.519, 13.678], [0.87, 4.59, 13.705], [-2.609, 7.671, 13.69], [8.85, 3.129, 13.697], [5.287, 6.075, 13.683], [1.812, 9.142, 13.699], [7.095, 8.061, 13.969], [-0.796, 9.724, 13.737], [1.692, 2.029, 13.708], [-1.738, 5.1, 13.709], [9.665, 0.496, 13.738], [6.183, 3.494, 13.762], [2.674, 6.56, 13.734], [7.957, 5.706, 13.766], [0.051, 7.195, 13.724], [-3.655, 10.172, 13.733], [-0.956, 2.617, 13.753], [4.499, 8.697, 13.72], [7.048, 1.104, 13.92], [3.493, 4.066, 13.724], [3.982, 9.962, 11.499], [2.212, 0.766, 11.499], [-1.327, 3.832, 11.499], [7.522, 6.897, 11.499], [6.637, 2.299, 11.499], [3.097, 5.364, 11.499], [-0.442, 8.43, 11.499], [4.871, 7.397, 11.534], [-3.093, 8.93, 11.534], [-0.439, 1.266, 11.534], [8.41, 4.332, 11.534], [1.331, 10.462, 11.534], [3.986, 2.799, 11.534], [0.446, 5.864, 11.534], [5.748, 4.864, 11.534], [-2.216, 6.397, 11.534], [6.633, 9.462, 11.534], [9.288, 1.799, 11.534], [2.208, 7.93, 11.534], [4.863, 0.266, 11.534], [1.324, 3.332, 11.534], [1.77, 9.196, 9.293], [0.0, 0.0, 9.293], [8.849, 3.065, 9.293], [5.309, 6.131, 9.293], [4.424, 1.533, 9.293], [0.885, 4.598, 9.293], [-2.655, 7.663, 9.293], [2.658, 6.631, 9.262], [7.083, 8.163, 9.262], [9.738, 0.5, 9.262], [6.198, 3.565, 9.262], [-0.881, 9.696, 9.262], [1.774, 2.033, 9.262], [-1.766, 5.098, 9.262], [3.536, 4.098, 9.262], [7.96, 5.631, 9.262], [4.421, 8.696, 9.262], [7.075, 1.033, 9.262], [-0.004, 7.163, 9.262], [-3.543, 10.229, 9.262], [-0.889, 2.565, 9.262], [-0.442, 8.43, 7.166], [3.982, 9.962, 7.166], [6.637, 2.299, 7.166], [3.097, 5.364, 7.166], [2.212, 0.766, 7.166], [-1.327, 3.832, 7.166], [7.522, 6.897, 7.166], [0.446, 5.864, 7.02], [4.871, 7.397, 7.02], [1.331, 10.462, 7.02], [3.986, 2.799, 7.02], [-3.093, 8.93, 7.02], [-0.439, 1.266, 7.02], [8.41, 4.332, 7.02], [1.324, 3.332, 7.02], [5.748, 4.864, 7.02], [2.208, 7.93, 7.02], [4.863, 0.266, 7.02], [-2.216, 6.397, 7.02], [6.633, 9.462, 7.02], [9.288, 1.799, 7.02]]}}, {"contact_thickness": "5 planes", "contact_strains": [0.0403, 0.0328], "area_A2": 132.91, "weight": 0.5, "values": {"electron_barrier_eV": -0.776, "hole_barrier_eV": 1.548, "work_function_of_slab_underside_eV": 4.38, "vacuum_level_change_on_adding_sheet_eV": 0.427, "rigid_work_of_separation_J_per_m2": 1.229, "spacing_between_outer_planes_A": 2.519}, "largest_force_eV_per_A": 0.033, "structure_from_learned_potential": {"cell_A": [[12.388, 0.0, 0.0], [-6.194, 10.729, 0.0], [0.0, 0.0, 32.698]], "symbols": ["Bi", "Bi", "Se", "Se", "Se", "Bi", "Bi", "Se", "Se", "Se", "Bi", "Bi", "Se", "Se", "Se", "Bi", "Bi", "Se", "Se", "Se", "Bi", "Bi", "Se", "Se", "Se", "Bi", "Bi", "Se", "Se", "Se", "Bi", "Bi", "Se", "Se", "Se", "Bi", "Bi", "Se", "Se", "Se", "Bi", "Bi", "Se", "Se", "Se", "W", "W", "W", "W", "W", "W", "W", "Si", "Si", "Si", "Si", "Si", "Si", "Si", "Si", "Si", "Si", "Si", "Si", "Si", "Si", "W", "W", "W", "W", "W", "W", "W", "Si", "Si", "Si", "Si", "Si", "Si", "Si", "Si", "Si", "Si", "Si", "Si", "Si", "Si", "W", "W", "W", "W", "W", "W", "W", "Si", "Si", "Si", "Si", "Si", "Si", "Si", "Si", "Si", "Si", "Si", "Si", "Si", "Si", "W", "W", "W", "W", "W", "W", "W", "Si", "Si", "Si", "Si", "Si", "Si", "Si", "Si", "Si", "Si", "Si", "Si", "Si", "Si", "W", "W", "W", "W", "W", "W", "W", "Si", "Si", "Si", "Si", "Si", "Si", "Si", "Si", "Si", "Si", "Si", "Si", "Si", "Si"], "positions_A": [[9.75, 0.52, 24.007], [11.857, 1.713, 20.198], [9.633, 2.866, 22.082], [9.735, 0.546, 18.843], [11.793, 1.81, 25.595], [7.647, 4.063, 24.078], [10.02, 5.225, 20.029], [7.898, 6.327, 21.973], [8.244, 3.79, 18.361], [9.581, 5.286, 25.636], [5.706, 7.665, 24.113], [7.464, 8.615, 19.997], [5.66, 10.194, 22.091], [5.472, 7.066, 18.408], [7.772, 8.992, 25.626], [13.881, 0.558, 24.073], [15.724, 1.704, 20.303], [13.805, 3.27, 22.149], [13.304, 0.165, 18.345], [15.987, 1.649, 25.698], [11.767, 4.175, 24.13], [14.016, 5.457, 20.274], [11.84, 6.734, 21.972], [12.378, 4.267, 18.398], [13.798, 5.291, 25.696], [9.744, 7.666, 23.983], [11.713, 9.115, 20.055], [9.53, 9.925, 22.007], [9.74, 7.669, 18.468], [11.876, 8.716, 25.629], [17.951, 0.437, 24.122], [20.041, 1.76, 20.202], [17.715, 2.664, 22.165], [17.57, 0.9, 18.416], [20.001, 1.639, 25.597], [15.935, 4.095, 24.172], [18.08, 5.075, 20.302], [16.275, 6.363, 22.152], [15.946, 4.055, 18.854], [18.039, 5.352, 25.686], [13.907, 7.65, 24.071], [15.922, 8.859, 20.198], [13.97, 9.967, 22.083], [13.87, 8.326, 18.37], [16.044, 8.835, 25.588], [0.042, 0.002, 15.903], [4.469, 1.492, 15.912], [0.833, 4.584, 15.912], [-2.653, 7.663, 15.917], [8.818, 3.102, 15.904], [5.326, 6.183, 15.914], [1.752, 9.154, 15.906], [7.113, 8.19, 15.908], [-0.847, 9.66, 15.936], [1.847, 2.064, 15.949], [-1.815, 5.084, 15.914], [9.75, 0.463, 16.047], [6.152, 3.571, 15.949], [2.656, 6.566, 15.982], [7.922, 5.67, 15.957], [-0.029, 7.134, 15.93], [-3.478, 10.238, 15.933], [-0.951, 2.531, 15.946], [4.418, 8.758, 15.972], [7.138, 1.029, 15.946], [3.531, 4.136, 16.048], [3.982, 9.962, 13.699], [2.212, 0.766, 13.699], [-1.327, 3.832, 13.699], [7.522, 6.897, 13.699], [6.637, 2.299, 13.699], [3.097, 5.364, 13.699], [-0.442, 8.43, 13.699], [4.871, 7.397, 13.74], [-3.093, 8.93, 13.74], [-0.439, 1.266, 13.74], [8.41, 4.332, 13.74], [1.331, 10.462, 13.74], [3.986, 2.799, 13.74], [0.446, 5.864, 13.74], [5.748, 4.864, 13.74], [-2.216, 6.397, 13.74], [6.633, 9.462, 13.74], [9.288, 1.799, 13.74], [2.208, 7.93, 13.74], [4.863, 0.266, 13.74], [1.324, 3.332, 13.74], [1.77, 9.196, 11.494], [0.0, 0.0, 11.494], [8.849, 3.065, 11.494], [5.309, 6.131, 11.494], [4.424, 1.533, 11.494], [0.885, 4.598, 11.494], [-2.655, 7.663, 11.494], [2.658, 6.631, 11.482], [7.083, 8.163, 11.482], [9.738, 0.5, 11.482], [6.198, 3.565, 11.482], [-0.881, 9.696, 11.482], [1.774, 2.033, 11.482], [-1.766, 5.098, 11.482], [3.536, 4.098, 11.482], [7.96, 5.631, 11.482], [4.421, 8.696, 11.482], [7.075, 1.033, 11.482], [-0.004, 7.163, 11.482], [-3.543, 10.229, 11.482], [-0.889, 2.565, 11.482], [-0.442, 8.43, 9.286], [3.982, 9.962, 9.286], [6.637, 2.299, 9.286], [3.097, 5.364, 9.286], [2.212, 0.766, 9.286], [-1.327, 3.832, 9.286], [7.522, 6.897, 9.286], [0.446, 5.864, 9.233], [4.871, 7.397, 9.233], [1.331, 10.462, 9.233], [3.986, 2.799, 9.233], [-3.093, 8.93, 9.233], [-0.439, 1.266, 9.233], [8.41, 4.332, 9.233], [1.324, 3.332, 9.233], [5.748, 4.864, 9.233], [2.208, 7.93, 9.233], [4.863, 0.266, 9.233], [-2.216, 6.397, 9.233], [6.633, 9.462, 9.233], [9.288, 1.799, 9.233], [-2.655, 7.663, 7.13], [1.77, 9.196, 7.13], [4.424, 1.533, 7.13], [0.885, 4.598, 7.13], [0.0, 0.0, 7.13], [8.849, 3.065, 7.13], [5.309, 6.131, 7.13], [-1.766, 5.098, 7.0], [2.658, 6.631, 7.0], [-0.881, 9.696, 7.0], [1.774, 2.033, 7.0], [7.083, 8.163, 7.0], [9.738, 0.5, 7.0], [6.198, 3.565, 7.0], [-0.889, 2.565, 7.0], [3.536, 4.098, 7.0], [-0.004, 7.163, 7.0], [-3.543, 10.229, 7.0], [7.96, 5.631, 7.0], [4.421, 8.696, 7.0], [7.075, 1.033, 7.0]]}, "structure_after_dft": {"cell_A": [[12.388, 0.0, 0.0], [-6.194, 10.729, 0.0], [0.0, 0.0, 32.698]], "symbols": ["Bi", "Bi", "Se", "Se", "Se", "Bi", "Bi", "Se", "Se", "Se", "Bi", "Bi", "Se", "Se", "Se", "Bi", "Bi", "Se", "Se", "Se", "Bi", "Bi", "Se", "Se", "Se", "Bi", "Bi", "Se", "Se", "Se", "Bi", "Bi", "Se", "Se", "Se", "Bi", "Bi", "Se", "Se", "Se", "Bi", "Bi", "Se", "Se", "Se", "W", "W", "W", "W", "W", "W", "W", "Si", "Si", "Si", "Si", "Si", "Si", "Si", "Si", "Si", "Si", "Si", "Si", "Si", "Si", "W", "W", "W", "W", "W", "W", "W", "Si", "Si", "Si", "Si", "Si", "Si", "Si", "Si", "Si", "Si", "Si", "Si", "Si", "Si", "W", "W", "W", "W", "W", "W", "W", "Si", "Si", "Si", "Si", "Si", "Si", "Si", "Si", "Si", "Si", "Si", "Si", "Si", "Si", "W", "W", "W", "W", "W", "W", "W", "Si", "Si", "Si", "Si", "Si", "Si", "Si", "Si", "Si", "Si", "Si", "Si", "Si", "Si", "W", "W", "W", "W", "W", "W", "W", "Si", "Si", "Si", "Si", "Si", "Si", "Si", "Si", "Si", "Si", "Si", "Si", "Si", "Si"], "positions_A": [[9.726, 0.489, 23.981], [11.843, 1.709, 20.209], [9.66, 2.846, 22.06], [9.69, 0.572, 18.758], [11.751, 1.793, 25.545], [7.596, 4.001, 24.008], [10.018, 5.207, 20.064], [7.849, 6.218, 21.912], [8.184, 3.857, 18.413], [9.637, 5.273, 25.544], [5.662, 7.629, 24.027], [7.37, 8.506, 20.002], [5.597, 10.132, 22.042], [5.319, 7.103, 18.436], [7.733, 8.898, 25.514], [13.836, 0.581, 23.977], [15.487, 1.596, 20.066], [13.831, 3.099, 22.102], [13.255, 0.058, 18.385], [15.931, 1.646, 25.598], [11.766, 4.126, 24.027], [14.035, 5.615, 19.915], [11.92, 6.686, 21.918], [12.26, 4.145, 18.374], [13.809, 5.281, 25.588], [9.73, 7.626, 23.962], [11.6, 9.101, 20.108], [9.456, 9.966, 21.953], [9.683, 7.643, 18.535], [11.826, 8.724, 25.53], [17.919, 0.435, 24.045], [19.964, 1.733, 20.196], [17.816, 2.734, 22.135], [17.634, 0.865, 18.446], [19.964, 1.584, 25.556], [15.908, 4.068, 24.022], [18.105, 4.958, 20.171], [16.119, 6.362, 22.057], [15.925, 3.98, 18.723], [18.011, 5.313, 25.588], [13.914, 7.604, 23.978], [15.875, 8.827, 20.138], [13.909, 10.008, 22.024], [13.754, 8.407, 18.376], [16.052, 8.81, 25.533], [0.051, 0.003, 15.926], [4.467, 1.476, 15.941], [0.823, 4.58, 15.922], [-2.665, 7.656, 15.939], [8.795, 3.12, 15.932], [5.316, 6.198, 15.934], [1.751, 9.145, 15.92], [7.117, 8.166, 15.94], [-0.866, 9.626, 15.969], [1.854, 2.055, 15.974], [-1.833, 5.089, 15.944], [9.756, 0.402, 16.201], [6.135, 3.557, 15.975], [2.654, 6.559, 15.997], [7.899, 5.68, 15.984], [-0.043, 7.138, 15.953], [-3.492, 10.265, 15.956], [-0.999, 2.519, 15.965], [4.415, 8.771, 15.997], [7.149, 1.046, 15.953], [3.517, 4.166, 16.15], [3.982, 9.962, 13.732], [2.212, 0.766, 13.732], [-1.327, 3.832, 13.732], [7.522, 6.897, 13.732], [6.637, 2.299, 13.732], [3.097, 5.364, 13.732], [-0.442, 8.43, 13.732], [4.871, 7.397, 13.775], [-3.093, 8.93, 13.775], [-0.439, 1.266, 13.775], [8.41, 4.332, 13.775], [1.331, 10.462, 13.775], [3.986, 2.799, 13.775], [0.446, 5.864, 13.775], [5.748, 4.864, 13.775], [-2.216, 6.397, 13.775], [6.633, 9.462, 13.775], [9.288, 1.799, 13.775], [2.208, 7.93, 13.775], [4.863, 0.266, 13.775], [1.324, 3.332, 13.775], [1.77, 9.196, 11.517], [0.0, 0.0, 11.517], [8.849, 3.065, 11.517], [5.309, 6.131, 11.517], [4.424, 1.533, 11.517], [0.885, 4.598, 11.517], [-2.655, 7.663, 11.517], [2.658, 6.631, 11.514], [7.083, 8.163, 11.514], [9.738, 0.5, 11.514], [6.198, 3.565, 11.514], [-0.881, 9.696, 11.514], [1.774, 2.033, 11.514], [-1.766, 5.098, 11.514], [3.536, 4.098, 11.514], [7.96, 5.631, 11.514], [4.421, 8.696, 11.514], [7.075, 1.033, 11.514], [-0.004, 7.163, 11.514], [-3.543, 10.229, 11.514], [-0.889, 2.565, 11.514], [-0.442, 8.43, 9.293], [3.982, 9.962, 9.293], [6.637, 2.299, 9.293], [3.097, 5.364, 9.293], [2.212, 0.766, 9.293], [-1.327, 3.832, 9.293], [7.522, 6.897, 9.293], [0.446, 5.864, 9.263], [4.871, 7.397, 9.263], [1.331, 10.462, 9.263], [3.986, 2.799, 9.263], [-3.093, 8.93, 9.263], [-0.439, 1.266, 9.263], [8.41, 4.332, 9.263], [1.324, 3.332, 9.263], [5.748, 4.864, 9.263], [2.208, 7.93, 9.263], [4.863, 0.266, 9.263], [-2.216, 6.397, 9.263], [6.633, 9.462, 9.263], [9.288, 1.799, 9.263], [-2.655, 7.663, 7.171], [1.77, 9.196, 7.171], [4.424, 1.533, 7.171], [0.885, 4.598, 7.171], [0.0, 0.0, 7.171], [8.849, 3.065, 7.171], [5.309, 6.131, 7.171], [-1.766, 5.098, 7.021], [2.658, 6.631, 7.021], [-0.881, 9.696, 7.021], [1.774, 2.033, 7.021], [7.083, 8.163, 7.021], [9.738, 0.5, 7.021], [6.198, 3.565, 7.021], [-0.889, 2.565, 7.021], [3.536, 4.098, 7.021], [-0.004, 7.163, 7.021], [-3.543, 10.229, 7.021], [7.96, 5.631, 7.021], [4.421, 8.696, 7.021], [7.075, 1.033, 7.021]]}}], "notes_on_the_results": {"notes": ["in the slab's own method the sheet's conduction edge lies at −0.27 eV from the Fermi level, so with 0.1 eV of smearing electrons enter that band and hold the Fermi level there; the electron barrier uses HSE06's edge with its spin–orbit shift, which lies at −0.51 eV from that one", "a negative electron barrier means that there is none, and its size is overstated, by up to 0.51 eV, since in the slab's own method, which has no spin–orbit coupling, that band begins to fill so much later", "a bond in the sheet has changed by over 10%, so the barriers only say where the free sheet's edges would lie"]}, "run_times": ["starting structure from the learned potential PET-MAD, 2 runs (129 to 150 atoms): 124 to 137 s each on 16 vCPUs (AMD EPYC, Intel Xeon).", "r²SCAN+rVV10 relaxation in our DFT code, 2 runs (129 to 150 atoms): 1,347 to 1,826 s each on 60 vCPUs (Intel Xeon).", "r²SCAN+rVV10 single point in our DFT code, 2 runs (129 to 150 atoms): 187 to 404 s each on 60 vCPUs (AMD EPYC, Intel Xeon).", "r²SCAN+rVV10 single points on the whole and its two parts in our DFT code, 2 runs (129 to 150 atoms): 209 to 654 s each on 60 vCPUs (AMD EPYC, Intel Xeon).", "single point in r²SCAN+rVV10, in our DFT code, 2 runs (84 to 105 atoms): 66 to 100 s each on 16 vCPUs (AMD EPYC).", "HSE06 run on the free sheet of Bi₂Se₃ for its spin–orbit shifts, without the coupling, started from r²SCAN, in our DFT code (5 atoms): 58 s on 16 vCPUs (Intel Xeon).", "HSE06 run on the free sheet of Bi₂Se₃ for its spin–orbit shifts, with the coupling, started from r²SCAN, in our DFT code (5 atoms): 725 s on 16 vCPUs (Intel Xeon)."]}